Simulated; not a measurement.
{"series": "the step X–H + H on an anion → bare X + H₂, in a cell of charge +1 (X is the site's own atom), at the dangling bonds in a stack of SiO₂ on relaxed Si₀.₇₅Ge₀.₂₅(001)", "what_changes": "the site", "about": "These values are gathered from the members' own records, and the series may have further members that aren't given here. A pair of members is compared in the methods that have both. The methods disagree on it if two put it in opposite orders, each by more than any stated margin, and it's otherwise too close to tell if one is within that margin. Signs are counted likewise. A percentage is null where the mean size is within the margin. Agreement between methods doesn't show that they're right.", "quantities": [{"quantity": "the barrier from the start, in eV", "methods_and_checks": ["Plane-wave PAW DFT, with waves that fade out about a cutoff of 510 eV and end at 561, the one k-point (¼, ¼, ¼) and 0.01 eV of Gaussian smearing. A learned potential proposed each route, and r²SCAN and HSE06 each relaxed its ends and its elastic band, unless a member's note says otherwise. The other hybrids are single points on HSE06's path, and the other functionals on r²SCAN's. Each member has its own lowest route, so the partner atoms can differ, as well as what the series changes. A route has a start and an end. Each is this route's own local minimum, with the reactants or the products side by side, and their lowest form can lie well under it. A site alone was relaxed once from the clean stack's structure, with no search for lower forms. Against 10 measured activation energies of H₂'s reaction with dangling bonds and of the H's loss, with zero-point terms, HSE06 was 0.35 eV off on average (16% of their size). That missed our marks, but beat predicting no change between like cases. The others' mean misses were: HISS 0.36 eV (17%), r²SCAN 0.39 eV (18%). At the Si and Ge of a channel, its barriers counted from H₂ in the gas were on average 0.33 eV too low (21%), and its energies to free an H atom 0.48 eV too high (18%). Some of the measured barriers count from H₂ dissolved in the oxide, which could move that first error by 0.1 eV (6%) either way. Those are all in Si, SiGe, SiC or SiO₂, and no other material's, passivant's or step's energy was checked. On SiO₂ on relaxed Si₀.₇₅Ge₀.₂₅(001): The alloy's order has two planes of pure Si and two of half Ge in turn, which a trend with depth will follow."], "members": [{"member": "a dangling bond on Ge, backed by three Si, at H109, 0.5 Å into the Si₀.₇₅Ge₀.₂₅ from interface 2, relaxed Si₀.₇₅Ge₀.₂₅(001) under SiO₂", "note": "In HSE06 and r²SCAN an atom over 5 Å away moves by over 0.4 Å between the ends, so the energies may include a change in the stack itself.", "HSE06": 0.65, "HISS": 0.76, "r²SCAN": 0.52}, {"member": "a dangling bond on Ge, backed by three Si, at H112, 0.5 Å into the Si₀.₇₅Ge₀.₂₅ from interface 2, relaxed Si₀.₇₅Ge₀.₂₅(001) under SiO₂", "HSE06": 0.41, "HISS": 0.49, "r²SCAN": 0.33}, {"member": "a dangling bond on Ge, backed by two Si and one Ge, at H106, 0.9 Å into the Si₀.₇₅Ge₀.₂₅ from interface 1, relaxed Si₀.₇₅Ge₀.₂₅(001) under SiO₂", "note": "In r²SCAN another route's start, with the reactants placed otherwise, lies 0.52 eV under this one's, so the barrier from there is that much higher.", "HSE06": 0.32, "HISS": 0.4, "r²SCAN": 0.23}, {"member": "a dangling bond on Ge, backed by two Si and one Ge, at H107, 1.4 Å into the Si₀.₇₅Ge₀.₂₅ from interface 1, relaxed Si₀.₇₅Ge₀.₂₅(001) under SiO₂", "note": "In r²SCAN another route's start, with the reactants placed otherwise, lies 0.13 eV under this one's, so the barrier from there is that much higher.", "HSE06": 0.13, "HISS": 0.22, "r²SCAN": 0.05}], "agreement": {"margin": 0.05, "all methods": {"on_each_member's_sign": {"agree": 3, "disagree": 0, "too_close_to_tell": 1}, "on_each_pair's_order": {"agree": 6, "disagree": 0}}, "HISS against HSE06": {"on_each_member's_sign": {"agree": 4, "disagree": 0}, "on_each_pair's_order": {"agree": 6, "disagree": 0}, "mean_difference": 0.09, "mean_absolute_difference_as_percent_of_the_mean_size": 23.8, "mean_absolute_difference_in_changes_between_members_as_percent_of_their_mean_size": 6.1}, "r²SCAN against HSE06": {"on_each_member's_sign": {"agree": 3, "disagree": 0, "too_close_to_tell": 1}, "on_each_pair's_order": {"agree": 6, "disagree": 0}, "mean_difference": -0.095, "mean_absolute_difference_as_percent_of_the_mean_size": 25.2, "mean_absolute_difference_in_changes_between_members_as_percent_of_their_mean_size": 9.7}}}, {"quantity": "the reverse barrier, in eV", "methods_and_checks": ["Plane-wave PAW DFT, with waves that fade out about a cutoff of 510 eV and end at 561, the one k-point (¼, ¼, ¼) and 0.01 eV of Gaussian smearing. A learned potential proposed each route, and r²SCAN and HSE06 each relaxed its ends and its elastic band, unless a member's note says otherwise. The other hybrids are single points on HSE06's path, and the other functionals on r²SCAN's. Each member has its own lowest route, so the partner atoms can differ, as well as what the series changes. A route has a start and an end. Each is this route's own local minimum, with the reactants or the products side by side, and their lowest form can lie well under it. A site alone was relaxed once from the clean stack's structure, with no search for lower forms. Against 10 measured activation energies of H₂'s reaction with dangling bonds and of the H's loss, with zero-point terms, HSE06 was 0.35 eV off on average (16% of their size). That missed our marks, but beat predicting no change between like cases. The others' mean misses were: HISS 0.36 eV (17%), r²SCAN 0.39 eV (18%). At the Si and Ge of a channel, its barriers counted from H₂ in the gas were on average 0.33 eV too low (21%), and its energies to free an H atom 0.48 eV too high (18%). Some of the measured barriers count from H₂ dissolved in the oxide, which could move that first error by 0.1 eV (6%) either way. Those are all in Si, SiGe, SiC or SiO₂, and no other material's, passivant's or step's energy was checked. On SiO₂ on relaxed Si₀.₇₅Ge₀.₂₅(001): The alloy's order has two planes of pure Si and two of half Ge in turn, which a trend with depth will follow."], "members": [{"member": "a dangling bond on Ge, backed by three Si, at H109, 0.5 Å into the Si₀.₇₅Ge₀.₂₅ from interface 2, relaxed Si₀.₇₅Ge₀.₂₅(001) under SiO₂", "note": "In HSE06 and r²SCAN an atom over 5 Å away moves by over 0.4 Å between the ends, so the energies may include a change in the stack itself.", "HSE06": 0.28, "HISS": 0.36, "r²SCAN": 0.23}, {"member": "a dangling bond on Ge, backed by three Si, at H112, 0.5 Å into the Si₀.₇₅Ge₀.₂₅ from interface 2, relaxed Si₀.₇₅Ge₀.₂₅(001) under SiO₂", "HSE06": 0.13, "HISS": 0.14, "r²SCAN": 0.24}, {"member": "a dangling bond on Ge, backed by two Si and one Ge, at H106, 0.9 Å into the Si₀.₇₅Ge₀.₂₅ from interface 1, relaxed Si₀.₇₅Ge₀.₂₅(001) under SiO₂", "note": "In r²SCAN another route's start, with the reactants placed otherwise, lies 0.52 eV under this one's, so the barrier from there is that much higher.", "HSE06": 0.44, "HISS": 0.47, "r²SCAN": 0.46}, {"member": "a dangling bond on Ge, backed by two Si and one Ge, at H107, 1.4 Å into the Si₀.₇₅Ge₀.₂₅ from interface 1, relaxed Si₀.₇₅Ge₀.₂₅(001) under SiO₂", "note": "In r²SCAN another route's start, with the reactants placed otherwise, lies 0.13 eV under this one's, so the barrier from there is that much higher.", "HSE06": 0.34, "HISS": 0.37, "r²SCAN": 0.33}], "agreement": {"margin": 0.05, "all methods": {"on_each_member's_sign": {"agree": 4, "disagree": 0}, "on_each_pair's_order": {"agree": 4, "disagree": 0, "too_close_to_tell": 2}}, "HISS against HSE06": {"on_each_member's_sign": {"agree": 4, "disagree": 0}, "on_each_pair's_order": {"agree": 5, "disagree": 0, "too_close_to_tell": 1}, "mean_difference": 0.0375, "mean_absolute_difference_as_percent_of_the_mean_size": 12.6, "mean_absolute_difference_in_changes_between_members_as_percent_of_their_mean_size": 21.2}, "r²SCAN against HSE06": {"on_each_member's_sign": {"agree": 4, "disagree": 0}, "on_each_pair's_order": {"agree": 5, "disagree": 0, "too_close_to_tell": 1}, "mean_difference": 0.0175, "mean_absolute_difference_as_percent_of_the_mean_size": 16.0, "mean_absolute_difference_in_changes_between_members_as_percent_of_their_mean_size": 51.5}}}, {"quantity": "the reaction energy, in eV", "methods_and_checks": ["Plane-wave PAW DFT, with waves that fade out about a cutoff of 510 eV and end at 561, the one k-point (¼, ¼, ¼) and 0.01 eV of Gaussian smearing. A learned potential proposed each route, and r²SCAN and HSE06 each relaxed its ends and its elastic band, unless a member's note says otherwise. The other hybrids are single points on HSE06's path, and the other functionals on r²SCAN's. Each member has its own lowest route, so the partner atoms can differ, as well as what the series changes. A route has a start and an end. Each is this route's own local minimum, with the reactants or the products side by side, and their lowest form can lie well under it. A site alone was relaxed once from the clean stack's structure, with no search for lower forms. Against 10 measured activation energies of H₂'s reaction with dangling bonds and of the H's loss, with zero-point terms, HSE06 was 0.35 eV off on average (16% of their size). That missed our marks, but beat predicting no change between like cases. The others' mean misses were: HISS 0.36 eV (17%), r²SCAN 0.39 eV (18%). At the Si and Ge of a channel, its barriers counted from H₂ in the gas were on average 0.33 eV too low (21%), and its energies to free an H atom 0.48 eV too high (18%). Some of the measured barriers count from H₂ dissolved in the oxide, which could move that first error by 0.1 eV (6%) either way. Those are all in Si, SiGe, SiC or SiO₂, and no other material's, passivant's or step's energy was checked. On SiO₂ on relaxed Si₀.₇₅Ge₀.₂₅(001): The alloy's order has two planes of pure Si and two of half Ge in turn, which a trend with depth will follow."], "members": [{"member": "a dangling bond on Ge, backed by three Si, at H109, 0.5 Å into the Si₀.₇₅Ge₀.₂₅ from interface 2, relaxed Si₀.₇₅Ge₀.₂₅(001) under SiO₂", "note": "In HSE06 and r²SCAN an atom over 5 Å away moves by over 0.4 Å between the ends, so the energies may include a change in the stack itself.", "HSE06": 0.38, "HISS": 0.41, "r²SCAN": 0.3}, {"member": "a dangling bond on Ge, backed by three Si, at H112, 0.5 Å into the Si₀.₇₅Ge₀.₂₅ from interface 2, relaxed Si₀.₇₅Ge₀.₂₅(001) under SiO₂", "HSE06": 0.27, "HISS": 0.35, "r²SCAN": 0.09}, {"member": "a dangling bond on Ge, backed by two Si and one Ge, at H106, 0.9 Å into the Si₀.₇₅Ge₀.₂₅ from interface 1, relaxed Si₀.₇₅Ge₀.₂₅(001) under SiO₂", "note": "In r²SCAN another route's start, with the reactants placed otherwise, lies 0.52 eV under this one's, so the barrier from there is that much higher.", "HSE06": -0.12, "HISS": -0.07, "r²SCAN": -0.23}, {"member": "a dangling bond on Ge, backed by two Si and one Ge, at H107, 1.4 Å into the Si₀.₇₅Ge₀.₂₅ from interface 1, relaxed Si₀.₇₅Ge₀.₂₅(001) under SiO₂", "note": "In r²SCAN another route's start, with the reactants placed otherwise, lies 0.13 eV under this one's, so the barrier from there is that much higher.", "HSE06": -0.21, "HISS": -0.15, "r²SCAN": -0.28}], "agreement": {"margin": 0.05, "all methods": {"on_each_member's_sign": {"agree": 4, "disagree": 0}, "on_each_pair's_order": {"agree": 5, "disagree": 0, "too_close_to_tell": 1}}, "HISS against HSE06": {"on_each_member's_sign": {"agree": 4, "disagree": 0}, "on_each_pair's_order": {"agree": 6, "disagree": 0}, "mean_difference": 0.055, "mean_absolute_difference_as_percent_of_the_mean_size": 22.4, "mean_absolute_difference_in_changes_between_members_as_percent_of_their_mean_size": 7.4}, "r²SCAN against HSE06": {"on_each_member's_sign": {"agree": 4, "disagree": 0}, "on_each_pair's_order": {"agree": 5, "disagree": 0, "too_close_to_tell": 1}, "mean_difference": -0.11, "mean_absolute_difference_as_percent_of_the_mean_size": 44.9, "mean_absolute_difference_in_changes_between_members_as_percent_of_their_mean_size": 16.7}}}]}